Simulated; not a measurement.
{"formula": "SrY2Se4", "space_group": "Pnma", "property": "band gap", "method": {"name": "HSE06, without phonons or spin–orbit coupling, but for the values that name the coupling", "program": "dft", "known_error": "In our tests on 150 semiconductors to which it gave 1 to 4 eV, HSE06 missed the measured gap by 0.3 eV on average, and was up to about 1 eV too narrow in ionic ones."}, "notes": ["In our tests on 16 gaps under 4 eV, HSE06 with the coupling was 0.2 eV narrower than measured on average, and it can be 1 eV narrower in an ionic crystal."], "values": {"band_gap_eV": 2.21, "gap_type": "direct", "valence_top_at": "Γ", "conduction_bottom_at": "Γ", "least_direct_gap_eV": 2.21, "band_gap_with_spin_orbit_eV": 2.15}, "structure": {"cell": {"a": 12.524, "b": 4.127, "c": 14.901}, "sites": [["Sr", "4c", 0.2409, 0.25, 0.1648], ["Y", "4c", 0.0643, 0.25, 0.3896], ["Y", "4c", 0.0826, 0.25, 0.9017], ["Se", "4c", 0.09, 0.25, 0.5782], ["Se", "4c", 0.2939, 0.25, 0.8265], ["Se", "4c", 0.3692, 0.25, 0.5298], ["Se", "4c", 0.4747, 0.25, 0.2843]], "relaxed_in": "r²SCAN+rVV10", "starting_structure": "a calculated one from the Materials Project"}, "ground_state": {"method": "r²SCAN+rVV10", "program": "dft", "energy_above_hull_meV_per_atom": 0, "band_gap_eV": 1.78, "magnetic_order": "none"}, "notes_on_the_results": {"notes": ["The gap with spin–orbit coupling is HSE06's, less the 0.06 eV that the coupling takes from the gap in r²SCAN on this structure."]}, "run_times": {"this_property": ["HSE06 single point with band energies (28 atoms, 12 k-points, bands at 3 k-points): 53 s on 32 vCPUs (Intel Xeon).", "r²SCAN single point (28 atoms, 12 k-points): 2.2 min on 4 vCPUs (AMD EPYC 7R43).", "r²SCAN single point (28 atoms, 60 k-points): 12 s on 16 vCPUs (AMD EPYC).", "r²SCAN single point with band energies, 2 runs (28 atoms, 12 k-points): 75 s (bands at 4 k-points) and 3.0 min (bands at 45 k-points) on 4 vCPUs (Intel Xeon).", "r²SCAN+SOC single point with band energies (28 atoms, 12 k-points, with a search for the band edges over many further k-points): 91 s on 16 vCPUs (AMD EPYC).", "Together these used 82 vCPU-minutes.", "Of these, the runs added for a study of the band edges with spin–orbit coupling (methods run: r²SCAN, r²SCAN+SOC) used 53 vCPU-minutes.", "A calculation may also rest on runs that weren't added for it."]}}